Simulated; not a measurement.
{"formula": "HfRhPt6", "space_group": "P4/mmm", "property": "magnetic ground state among collinear orders", "method": {"name": "r²SCAN", "program": "dft", "known_error": "On metals with no moment on V to Ni or in an f shell in our tests, it told rightly whether a magnet has a net moment or is an antiferromagnet in 4 of 7, gave moments to 7 of 18 that have no magnetic order, and made weak magnets' moments several times too large. Its competing phases and elements may have used any of our builds. Put on one zero, their energies agreed within 0.13 meV per atom in nine of ten, but about one magnetic run in fifty ended in another state."}, "notes": ["The moments are spins alone, and a site's is that within a sphere whose radius is about 0.4 of its atom's shortest bond.", "A label such as Pt1 counts that element's sites, in the structure's order.", "The values with spin–orbit coupling rest on a further run, with no atom moved and the spins started along c. All the others leave it out.", "The magnetic orders were compared without spin–orbit coupling, which is strong on Rh, and can change which is lowest.", "r²SCAN can give a metal moments that are too large, or that the real one lacks, and can choose the wrong order."], "caution": "Some of these results are doubtful; see the notes after them.", "structure": {"cell": {"a": 5.597, "c": 3.979}, "sites": [["Hf", "1a", 0, 0, 0], ["Rh", "1c", 0.5, 0.5, 0], ["Pt", "2f", 0, 0.5, 0], ["Pt", "4k", 0.2519, 0.2519, 0.5]], "relaxed_in": "r²SCAN", "starting_structure": "a calculated one from the Alexandria database"}, "values": {"magnetic_order": "ferromagnetic", "kind_of_order_is_decided_in_this_method": true, "net_moment_μB_per_formula_unit": 1.92, "magnetisation_T": 0.18, "site_moments_μB": {"Rh": 0.95, "Pt1": 0.17, "Pt2": 0.18}, "spin_polarisation_at_fermi_level_percent": -32, "with_spin_orbit": {"sizes_of_spin_moments_μB": {"Rh": 0.83, "Pt": 0.13}, "net_spin_moment_μB_per_formula_unit": 1.54}, "without_it_on_the_same_k_points": {"sizes_of_spin_moments_μB": {"Rh": 0.91, "Pt": 0.15}, "net_spin_moment_μB_per_formula_unit": 1.71}, "list_of_orders": [{"order": "parallel spins", "energy_meV_per_magnetic_atom": 0}, {"order": "spins opposed in none of the Rh–Rh pairs at 3.98 Å and all at 5.60 Å", "energy_meV_per_magnetic_atom": 15.1}, {"order": "spins opposed in none of the Rh–Rh pairs at 3.98 Å and 1/4 at 5.60 Å", "energy_meV_per_magnetic_atom": 21}, {"order": "spins opposed in all of the Rh–Rh pairs at 3.98 Å and none at 5.60 Å", "energy_meV_per_magnetic_atom": 29}]}, "ground_state": {"method": "r²SCAN", "program": "dft", "energy_above_hull_meV_per_atom": 59}, "notes_on_the_results": {"notes": ["By their coarse meshes of k-points, the list's energies can be several meV off.", "The polarisation is averaged over about 0.1 eV, and is negative since it favours the minority spin.", "This is the lowest state found from eight collinear starts. The list's distances and energies, per Rh, are from rougher runs with fewer k-points, on the structure relaxed from parallel spins. With the two compared states relaxed and with the full k-points, the best other state lies 16.2 meV per Rh higher. The list leaves out further states, from +31 up."]}}